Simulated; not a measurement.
{"formula": "Rb", "space_group": "I4/mmm", "property": "electric field gradients and quadrupole couplings", "method": {"name": "r²SCAN", "program": "dft", "known_error": "In our tests on 74 crystals, 83 quadrupole couplings of various elements lay typically 10% from the measured ones, and within 25% four times in five, though small ones can be far off."}, "notes": ["The gradients are for atoms at rest. Vzz is the tensor's principal value of largest size."], "structure": {"cell": {"a": 5.777, "c": 5.679}, "sites": [["Rb", "2a", 0, 0, 0]], "relaxed_in": "r²SCAN", "starting_structure": "a calculated one from the Materials Project"}, "values": {"sites": {"Rb": {"Vzz_1e21_V_per_m2": 0.0}}}, "ground_state": {"method": "r²SCAN", "program": "dft", "energy_above_hull_meV_per_atom": 0, "magnetic_order": "none"}, "notes_on_the_results": {"notes": ["At Rb, Vzz is under 0.005 in size, and is counted as zero."]}, "run_times": {"this_property": ["r²SCAN single point with electric field gradients, 2 runs (1 atom): 7 s (4,000 k-points) and 13 s (10,976 k-points) on 4 vCPUs (AMD EPYC)."]}}